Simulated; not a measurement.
{"formula": "IrInGa2", "space_group": "Cmcm", "property": "Bader charges", "method": {"name": "r²SCAN, with Bader's analysis of the density", "program": "our DFT code", "known_error": "In our tests on over 100 crystals, our DFT code's and VASP's mean charges of an element differed by 0.01 e in the median, and by about 0.3 e at most, in perchlorates, where our DFT code's match a calculation with all the electrons."}, "notes": ["A Bader charge is not an oxidation state: in a salt it's usually smaller, and in an alloy it also counts how the atoms share the space.", "Our own script averages the atoms' charges, and gives any maximum of the density on a bond between two like atoms of a non-metal or metalloid to those atoms.", "Electrons between the atoms, as in an electride, count as an atom's unless the density has a maximum there.", "The values leave out spin–orbit coupling."], "structure": {"cell": {"a": 3.751, "b": 9.351, "c": 8.013}, "sites": [["Ir", "4c", 0, 0.2245, 0.25], ["In", "4c", 0, 0.9412, 0.25], ["Ga", "8f", 0, 0.3527, 0.5429]], "relaxed_in": "r²SCAN", "starting_structure": "a calculated one from the Alexandria database"}, "values": {"mean_charges_e": {"Ir": -1.36, "In": 0.69, "Ga": 0.34}, "mean_basin_volumes_Å3": {"Ir": 21.8, "In": 18.0, "Ga": 15.2}}, "ground_state": {"method": "r²SCAN", "program": "our DFT code", "energy_above_hull_meV_per_atom": 29, "magnetic_order": "none"}, "run_times": {"this_property": ["Our DFT code, r²SCAN single point with Bader charges (8 atoms, 640 k-points): 37 s on 4 vCPUs (AMD EPYC)."]}}